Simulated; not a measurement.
{"formula": "TiSnO4", "space_group": "Cm", "property": "point defect", "of": {"defect": "Sn vacancy", "site": ["Sn", "2a", 0.6811, 0, 0.6532]}, "method": {"name": "r²SCAN supercell at one k-point, searched from several starting structures in PBEsol, corrected for its size, and set against HSE06's band edges", "program": "VASP 6.6.1, with our DFT code for the band edges and the permittivity, and pydefect 0.10.1 for the correction"}, "notes": ["At a charge of −2 or above, the vacancy's holes can bond the anions around it in many ways. So further starting structures brought those anions together, or moved one towards the empty site. The most promising new structures, if any, were also relaxed in r²SCAN, and count where it finds them clearly lower. A still lower one isn't ruled out.", "The remaining notes are on the crystal's structure and ground state.", "The gap in r²SCAN is typically 20 to 30% too narrow, by our tests."], "caution": "Some of these results are doubtful; see the notes after them.", "structure": {"cell": {"a": 9.078, "b": 6.603, "c": 7.346, "beta": 112.33}, "sites": [["Ti", "2a", 0, 0, 0], ["Ti", "2a", 0.02, 0, 0.5073], ["Ti", "2a", 0.3414, 0, 0.8175], ["Sn", "2a", 0.343, 0, 0.317], ["Sn", "2a", 0.6761, 0, 0.1499], ["Sn", "2a", 0.6811, 0, 0.6532], ["O", "2a", 0.1153, 0, 0.7772], ["O", "2a", 0.2446, 0, 0.5303], ["O", "2a", 0.4383, 0, 0.1052], ["O", "2a", 0.5667, 0, 0.8463], ["O", "2a", 0.7909, 0, 0.4534], ["O", "2a", 0.9136, 0, 0.1893], ["O", "4b", 0.0144, 0.297, 0.4802], ["O", "4b", 0.1692, 0.1922, 0.1442], ["O", "4b", 0.351, 0.3019, 0.829]], "relaxed_in": "r²SCAN", "starting_structure": "a calculated one from the Materials Project"}, "values": {"host_band_gap_eV": 3.67, "stable_charges": null, "transition_levels": [{"charges": "+1/0", "above_valence_band_eV": 1.17, "below_conduction_band_eV": 2.5}, {"charges": "0/-1", "above_valence_band_eV": 1.29, "below_conduction_band_eV": 2.38}, {"charges": "-1/-2", "above_valence_band_eV": null, "below_conduction_band_eV": null}, {"charges": "-2/-4", "above_valence_band_eV": null, "below_conduction_band_eV": null}], "formation_energy_with_fermi_level_at_valence_band_top_eV": {"+2": 5.4, "+1": 5.28, "0": 6.44, "-1": 7.73, "-2": null, "-4": 11.69}, "formation_energy_with_fermi_level_in_mid_gap_eV": 4.34, "growth_for_these_energies": {"favours_the_defect": "most", "chemical_potentials_from_elements_at_0_K_eV": {"Sn": -3.41}, "in_equilibrium_with": ["the phases into which the crystal would decompose, in its place", "O₂ gas at 1000 K and 1 bar", "solid SnO₂ from the Materials Project"]}, "opposite_growth": {"chemical_potentials_from_elements_at_0_K_eV": {"Sn": 0.0}, "in_equilibrium_with": ["the phases into which the crystal would decompose, in its place", "elemental Sn"], "adds_to_formation_energy_eV": 3.41}, "unpaired_electrons": {"+1": 1, "0": 2, "-1": 1, "-2": 0, "-4": 0}, "capture_of_a_carrier": {"charge_before": 0, "captures": "electron", "zero_phonon_line_eV": 2.38, "relaxation_energy_eV": 1.55, "mean_phonon_energy_meV": 72, "huang_rhys_factor": 21.6, "classical_barrier_to_nonradiative_capture_eV": 0.11, "emission_peak_if_radiative_eV": null, "emission_width_at_300_K_eV": null}}, "ground_state": {"method": "r²SCAN", "program": "our DFT code", "energy_above_hull_meV_per_atom": 34, "magnetic_order": "none"}, "notes_on_the_results": {"notes": ["Charges from +2 to −4 were calculated, in a supercell of 90 atoms whose images lie 9.9 Å apart. There, at one mean-value k-point, away from Γ, VASP relaxed 59 defect structures with PBEsol, and then, with r²SCAN, the best at each charge that the defect held. A relaxation stops, often at its first step in the second functional, once it is predicted to gain under 4 meV more in the first or 8 meV in the second, and that gain is counted. One that runs out of steps may have up to 50 meV left. The size correction (after Kumagai and Oba) uses a static permittivity of 19 to 59 by axis. Of three sites it is on the one that is lowest at a charge of −4, by 0.03 and 0.10 eV in PBEsol. Its other charges were started only there, and on another site its levels may differ.", "Aligned by the mean electrostatic potential, HSE06's valence-band top lies 0.76 eV below r²SCAN's, and its conduction-band bottom 0.50 eV above r²SCAN's, whose gap is 2.41 eV with the supercell's settings. These values leave out spin–orbit coupling, which hardly changes the ground state's gap. Unless it is said below, a deep level stays put while those edges move, so its depth changes by that edge's shift.", "At a charge of −4, its 6 nearest O (at first 2.06 Å away) move about 0.15 Å outwards. At a charge of −1, with one unpaired electron and 88% of the atoms' spin on two O, one O atom nearby moves 1.2 Å, and then has 1 O at 1.34 Å. At a charge of 0, with two unpaired electrons and 85% of the atoms' spin on two O, one O atom nearby moves 1.5 Å towards the site, and then has 1 O at 1.24 Å. At a charge of +1, with one unpaired electron and 77% of the atoms' spin on two O, one O atom nearby moves 2.0 Å, into the empty site, and then has 2 O at 1.34 to 1.38 Å.", "At a charge of +2 it or the atoms near it can rearrange, but the best such structure that was found misses being stable by 0.13 eV where it comes nearest: one O atom nearby moves 2.5 Å, into the empty site, and then has 2 O at 1.32 to 1.59 Å.", "These energies put the crystal 34 meV per atom above its competing phases of other formulas, so it is taken as level with them, which narrows the chemical potentials' range or fixes them.", "At a charge of 0 the defect can capture an electron from the conduction-band bottom, which frees 2.38 eV. The atoms then move, by 4.1 amu^½ Å in mass-weighted distance, and give 1.55 eV to phonons, so the emission peaks at 0.83 eV. Of that relaxation, 0.30 eV is the correction for the cell's size, mostly for the ions' polarisation beyond it. The motion and its forces are only those within the cell. By the forces that set off that motion, the phonons' mean energy is 72 meV, and so the Huang–Rhys factor is 22. That makes the band 0.79 eV wide at half its height in the cold, and 0.84 eV at 300 K. The two states' parabolas cross 0.11 eV up, which is the classical barrier to capture without light. Any error in HSE06's gap passes into these energies. Stiff modes rule the phonons' mean energy, so the Huang–Rhys factor is a lower bound. By these energies so much of what the capture frees goes to phonons that it would hardly give light, so its peak and width are only for information. The electron is taken from its band's edge, though by this method it first traps itself in this crystal, by 0.29 eV, which would lower the zero-phonon line by as much. In our tests in GaN, this method's emission peaks were 0.15 to 0.9 eV too low.", "The closed shell at a charge of −2 came out unstable beside a stable open one, from whose structure it wasn't started. So a lower form or spin of it may have been missed, and its energy and levels aren't settled.", "These numbers aren't settled, and are only for information. The charges that came out stable are +1, 0, −1 and −4. With the Fermi level at the valence-band top, the formation energy came out at 9.64 eV at a charge of −2. Counted from the valence-band top, the runs put the level (−1/−4) at 1.32 eV.", "With the Fermi level at the valence-band top, the formation energy is 10.85 eV at a charge of −3. By these runs that charge is never stable.", "O₂ is taken as no richer than at 1000 K and 1 bar, and all else is at 0 K. With the Fermi level less than 0.75 eV below the conduction-band bottom its energy is below zero, so it would form until it had pushed the Fermi level back.", "The size correction reaches 2.1 eV, so the energy at a charge of −4 is less sure. The charge 0 is stable by only 0.06 eV, which is within this method's error, so it may not be stable at all. Its structure at a charge of −2 isn't described here, and may differ by bonds that are broken or made. Each charge's spin was chosen at a k-point that splits degenerate levels, and in PBEsol unless another came close there, so a higher one may be the true one. Only the nearest neighbours are listed, so longer bonds may be left out. In such a compound of Ti, HSE06's gap may be too wide as well as too narrow, and the levels' depths err with it. The edges' error also passes into the formation energies of charged states, and of those with a shallow or localised carrier.", "The remaining notes are on the crystal's structure and ground state.", "Another structure of this formula, one from the Materials Project in space group Cmmm, lies 9 meV per atom below the crystal."], "on_the_method": {"known_error": "This sort of defect wasn't checked systematically, but donors' levels deeper than 0.1 eV were 0.4 eV from measured ones on average, and anion vacancies' 0.6 eV; formation energies were 0.5 eV off for Schottky and Frenkel pairs, nearly all in halides, and a like calculation of neutral oxygen vacancies was 0.8 eV off."}}, "run_times": {"this_property": ["Our DFT code, r²SCAN single point (18 atoms, 48 k-points): 13 s on 4 vCPUs (AMD EPYC).", "Our DFT code, HSE06 single point (18 atoms, 48 k-points): 56 s on 16 vCPUs (AMD EPYC).", "Our DFT code, r²SCAN single point with band energies (18 atoms, 100 k-points, bands at 4 k-points): 22 s on 4 vCPUs (AMD EPYC).", "Our DFT code, r²SCAN DFPT Γ-point phonons, permittivity and Born charges with their ground state (18 atoms, 75 k-points, further k-points of its own for the field's response): 65 s on 16 vCPUs (AMD EPYC).", "pydefect, finite-size charge corrections, 58 runs: 2 to 7 s each on 4 vCPUs, summing to 2.3 min.", "Its runs, timed or not, include those on the perfect crystal, and any on an element, but not those behind its hull of competing phases."]}}